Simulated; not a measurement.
{"formula": "CaCO3", "space_group": "P-1", "property": "band gap", "method": {"name": "HSE06, without phonons or spin–orbit coupling, but for the values that name the coupling", "program": "dft"}, "notes": ["HSE06's band edges were sought on its k-mesh, at points where the ground state's bands lie at or near their edges, and where its own levels pointed to a narrower gap. So a place that symmetry doesn't fix is usually taken from those bands, and is only rough.", "Coordinates of k are in the reciprocal axes of the conventional cell."], "values": {"band_gap_eV": 6.82, "gap_type": "indirect", "valence_top_at": "zone-boundary point k = (0.5, 0, −0.5)", "conduction_bottom_at": "near k = (0.13, 0.11, −0.46)", "least_direct_gap_eV": 7.04, "least_direct_gap_at": "near k = (0.19, 0.06, −0.39)", "band_gap_with_spin_orbit_eV": 6.82}, "structure": {"cell": {"a": 3.839, "b": 5.014, "c": 6.529, "alpha": 95.64, "beta": 106.41, "gamma": 90.35}, "sites": [["Ca", "2i", 0.1019, 0.3149, 0.2566], ["C", "2i", 0.4937, 0.1978, 0.7488], ["O", "2i", 0.2031, 0.7336, 0.1099], ["O", "2i", 0.3176, 0.3825, 0.6414], ["O", "2i", 0.3808, 0.9532, 0.7096]], "relaxed_in": "r²SCAN", "starting_structure": "a calculated one from the Materials Project"}, "ground_state": {"method": "r²SCAN", "program": "dft", "energy_above_hull_meV_per_atom": 7, "band_gap_eV": 5.49, "magnetic_order": "none"}, "notes_on_the_results": {"notes": ["Spin–orbit coupling doesn't change the gap in r²SCAN on this structure, and so is taken not to change HSE06's.", "The remaining notes are on the crystal's structure and ground state.", "The crystal lies 7 meV per atom above another structure of this formula, a measured one (COD 9000965) in space group R-3c."], "on_the_method": {"known_error": "In our tests on 19 crystals other than halides to which it gave over 6 eV, HSE06 missed the measured gap, mostly an edge of absorption, by 0.65 eV on average, and was usually too narrow."}}, "run_times": {"this_property": ["HSE06 single point with band energies (10 atoms, 48 k-points, bands at 3 k-points): 27 s on 16 vCPUs (AMD EPYC).", "r²SCAN+SOC single point with band energies (10 atoms, 84 k-points, with a search for the band edges): 91 s on 16 vCPUs (Intel Xeon).", "Together these used 31 vCPU-minutes.", "Of these, the runs added for a study of the band edges with spin–orbit coupling used 24 vCPU-minutes."]}}